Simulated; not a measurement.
{"formula": "La2O2Se", "space_group": "P-3m1", "property": "point defect", "of": {"defect": "Cl on O's site"}, "method": {"name": "HSE06 supercell at one k-point, with the atoms held where r²SCAN left them after a search in PBEsol, and corrected for its size", "program": "VASP 6.6.1, with our DFT code for the band gap and the permittivities, and pydefect 0.10.1 for the correction", "known_error": "Twenty donors' levels were 0.13 eV from measured ones on average, but the eight deeper than 0.1 eV were 0.3 off and the worst 1.2."}, "notes": ["Charges from +1 to −1 were calculated, in a supercell of 50 atoms whose images lie 10.1 Å apart. There, at one mean-value k-point, away from Γ, VASP relaxed ten defect structures with PBEsol, and then, with r²SCAN, the best at each charge that the defect held. A relaxation stops, often at its first step in the second functional, once it is predicted to gain under 4 meV more in the first or 8 meV in the second, and that gain is counted. One that runs out of steps may have up to 50 meV left. The size correction (after Kumagai and Oba) uses a static permittivity of 15.7 to 16.2 by axis.", "Only the nearest neighbours are listed, so longer bonds may be left out.", "The remaining notes are on the crystal's structure and ground state.", "The gap in r²SCAN is typically 20 to 30% too narrow, by our tests."], "caution": "Some of these results are doubtful; see the notes after them.", "structure": {"cell": {"a": 4.093, "c": 7.172}, "sites": [["La", "2d", "1/3", "2/3", 0.2885], ["O", "2d", "1/3", "2/3", 0.6236], ["Se", "1a", 0, 0, 0]], "relaxed_in": "r²SCAN", "starting_structure": "a measured one from the Crystallography Open Database"}, "values": {"host_band_gap_eV": 3.38, "stable_charges": null, "transition_levels": [{"charges": "+1/-1", "above_valence_band_eV": null, "below_conduction_band_eV": null}]}, "ground_state": {"method": "r²SCAN", "program": "our DFT code", "energy_above_hull_meV_per_atom": 0, "magnetic_order": "none"}, "notes_on_the_results": {"notes": ["VASP then ran HSE06 on two of the defect's structures and on the perfect cell, with the atoms held. Those are the states that were stable in r²SCAN or might become so, and the hybrid hasn't tested any other charge. The valence-band top is the perfect cell's highest level, moved by r²SCAN's step from its k-point to the true top, and the gap of 3.4 eV is HSE06's by our DFT code.", "The study in r²SCAN has these doubts. At a charge of −1, but for the move of the conduction-band bottom to HSE06's, electrons are bound hardly more deeply than in the perfect crystal, if at all, and may lie on the host. So that charge isn't counted. Whether a charge more negative than 0 is stable isn't known, since that turns on an energy that this method can't give. The hybrid ran only on its structures, so a level beside a charge of −1 isn't settled here either.", "As the Fermi level rises through the gap, the defect's charge seems to go from +1 to −1. (+1/−1) isn't settled: at a charge of 0, the search for a trapped electron found only one that has at most a quarter of its orbital on any one atom, and whose depth this method can't give. Such a carrier can still be a small polaron that one atom shares with its neighbours. By r²SCAN or r²SCAN+rVV10, with the self-interaction taken out, most that we examined had over two thirds of their orbital on seven atoms. Whatever that state's energy, the charges +1 and −1 cross 3.30 eV above the valence-band top and 0.08 eV below the conduction-band bottom, so the donor level is at least that deep. The charge of −1 may not be stable at all, since the state at a charge of 0 may lie lower.", "Counting from the valence-band top, the study from r²SCAN's energies, in the same gap, has (+1/−1) unsettled at 3.18 eV. Not all of that study's levels are settled.", "At a charge of +1, it has 4 La at 2.73 to 2.78 Å and 3 O at 3.04 Å, where O had 4 La at 2.40 to 2.45 Å and 3 O at 2.95 Å. At a charge of −1, it has 4 La at 2.67 to 2.76 Å and 3 O at 2.98 to 3.23 Å, where O had 4 La at 2.40 to 2.45 Å and 3 O at 2.95 Å.", "Much of the conduction-band bottom lies on La, whose 4f levels r²SCAN misplaces, so the defect's levels are less sure than usual. At a charge of −1 the extra electrons spread widely from each of the search's usual starting structures that settled in PBEsol, whose conduction band lies too low. So four distorted starting structures were relaxed again at a k-point where that band lies 0.11 eV higher. The lowest structure that kept those electrons localised was relaxed in r²SCAN at the usual k-point, and kept them there too.", "HSE06 often makes so wide a gap too narrow, by a few tenths of an eV or, in the widest, by over 2 eV, so levels may lie further from one edge or both than is given, and one just inside the true gap may be missed."]}, "run_times": {"this_property": ["Our DFT code, r²SCAN single point (5 atoms, 144 k-points): 4 s on 4 vCPUs (Intel Xeon 6975P-C).", "Our DFT code, HSE06 single point (5 atoms, 144 k-points): 18 s on 16 vCPUs (AMD EPYC).", "Our DFT code, r²SCAN single point with band energies (5 atoms, 196 k-points, bands at 4 k-points): 6 s on 4 vCPUs (Intel Xeon Platinum 8375C).", "Our DFT code, r²SCAN DFPT Γ-point phonons, permittivity and Born charges with their ground state (5 atoms, 196 k-points, further k-points of its own for the field's response): 12 s on 16 vCPUs (AMD EPYC).", "pydefect, finite-size charge corrections, 17 runs: 2 to 3 s each on 4 vCPUs, summing to 40 s.", "Its runs, timed or not, include those on the perfect crystal, and the semilocal search for the defect's structures."]}}